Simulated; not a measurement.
{"formula": "CdSiAsP", "space_group": "Cc", "property": "band gap under pressure", "method": {"name": "r²SCAN, from cells of slightly less and more volume with the shape and atoms relaxed, at 0 K", "program": "dft", "known_error": "In our tests of r²SCAN on nine mostly stiff crystals without moments, the gap's dE/d ln V was on average 1.0 eV from the measured one and its dE/dP 7 meV per GPa, though a soft crystal's error per GPa can be many times that."}, "notes": ["The remaining notes are on the crystal's structure and ground state.", "The gap in r²SCAN is typically 20 to 30% too narrow, by our tests."], "values": {"gap_slope_with_pressure_meV_per_GPa": -31.6, "gap_slope_with_log_volume_eV": 2.38, "least_direct_gap_slope_with_log_volume_eV": 2.38, "hydrostatic_bulk_modulus_GPa": 75.3}, "structure": {"cell": {"a": 8.217, "b": 8.213, "c": 6.694, "beta": 127.05}, "sites": [["Cd", "4a", 0, 0.1332, 0], ["Si", "4a", 0.0128, 0.38, 0.5], ["As", "4a", 0.1545, 0.1443, 0.7493], ["P", "4a", 0.1121, 0.3991, 0.251]], "relaxed_in": "r²SCAN", "starting_structure": "a calculated one from the Open Quantum Materials Database"}, "ground_state": {"method": "r²SCAN", "program": "dft", "energy_above_hull_meV_per_atom": 3, "band_gap_eV": 1.46, "magnetic_order": "none"}, "notes_on_the_results": {"notes": ["With 2% less and more volume (steps of 0.02 in ln V), and the shape and atoms relaxed, the pressure changes by +1.57 and −1.44 GPa, which is a bulk modulus of 75.3 GPa. Each 1% of volume changes a by 0.31%, b by 0.31% and c by 0.35%, and the angles too.", "The r²SCAN gap changes by −49 meV when squeezed and by +47 meV when stretched, so dE/d ln V is 2.38 eV and dE/dP is −31.6 meV per GPa.", "The gap stays direct, so the least direct gap has nearly the same slope."]}, "run_times": {"this_property": ["r²SCAN relaxation in a fixed cell, 9 runs (8 atoms, 245 k-points): from 9 s (1 step) to 20 s (3 steps) on 16 vCPUs (AMD EPYC), summing to 2.2 min.", "r²SCAN single point with band energies, 3 runs (8 atoms, 60 k-points, bands at 73 k-points): 25 to 26 s each on 4 vCPUs (AMD EPYC), summing to 76 s.", "Together these used 41 vCPU-minutes."]}}